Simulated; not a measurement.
{"formula": "ZrO2", "space_group": "P4_2/nmc", "property": "relaxed structure and ground state", "method": {"name": "PBE0", "program": "dft", "in_general": "The crystal is relaxed with density functional theory in a plane-wave PAW code, using PBE0, a hybrid functional with a quarter of exact exchange, with spin. DFT starts from a learned potential's guess (PET-MAD or PET-OMat) where that lies near the starting structure, and from the starting structure too where the guess goes far. A few collinear magnetic orders are tried wherever a moment survives, and the relaxation keeps the starting symmetry unless such an order lowers it. All this is at 0 K, for perfectly ordered crystals, without zero-point energy, spin–orbit coupling, a Hubbard U or long-range dispersion forces. Here r²SCAN relaxes each crystal first and searches its magnetic orders. PBE0 then relaxes it again on a coarser k-mesh, and its energy is corrected to the usual mesh by the change that r²SCAN shows between the two. In HSE06, where we tested it, that leaves an error of about 2 meV per atom in an insulator, and up to 20 in a metal. Where both functionals give a crystal no moments and a gap of over 0.15 eV, and r²SCAN shows that the coarser mesh displaces its structure, that is corrected in the same way."}, "values": {"volume_Å3_per_atom": 11.17, "density_g_per_cm3": 6.1, "formation_energy_eV_per_atom": -3.585, "band_gap_eV": 6.5, "least_direct_gap_eV": 6.59, "magnetic_order": "none"}, "structure": {"origin_choice": 2, "cell": {"a": 3.59, "c": 5.203}, "sites": [["Zr", "2a", 0.75, 0.25, 0.75], ["O", "4d", 0.25, 0.25, 0.0524]], "relaxed_in": "PBE0", "starting_structure": "a calculated one from the Materials Project", "before_relaxation": {"space_group": "P4_2/nmc", "origin_choice": 2, "cell": {"a": 3.6, "c": 5.225}, "sites": [["Zr", "2a", 0.75, 0.25, 0.75], ["O", "4d", 0.25, 0.25, 0.0518]]}}, "notes_on_the_results": {"notes": ["Relaxed ZrO₂: space group P4_2/nmc, 6 atoms in the primitive cell, 11.17 Å³ per atom, 6.10 g/cm³", "Neighbours: Zr has 8 O (4 at 2.07 and 4 at 2.39 Å) [distorted ZrO₈ cube]. O has 4 Zr (2 at 2.07 and 2 at 2.39 Å, the nearest two 120° apart). The shortest Zr–Zr distance is 3.59 Å.", "Formation energy: −3.585 eV per atom, from hcp Zr (space group P6_3/mmc) and O₂ molecules.", "Magnetism: no moments.", "r²SCAN had relaxed the crystal to 11.30 Å³ per atom.", "Band gap (PBE0): 6.50 eV, indirect, from a point near k = (0.23, 0.23, 0) to Γ. The least direct gap is 6.59 eV, at Γ. On this structure r²SCAN's gap is 4.62 eV, and its least direct gap is 4.75 eV. Here k is in the reciprocal axes of the conventional cell."]}, "run_times": {"this_calculation": ["r²SCAN single point, 4 runs (6 atoms): from 1 s (75 k-points) to 6 s (150 k-points, spin-polarised) on 4 vCPUs, summing to 13 s.", "r²SCAN relaxation (6 atoms, 150 k-points, 6 steps): 12 s on 4 vCPUs (Intel Xeon).", "PBE0 relaxation (6 atoms, 75 k-points, 5 steps): 20 s on 16 vCPUs (Intel Xeon).", "r²SCAN single point with band energies, 2 runs (6 atoms, 150 k-points): 3 s (bands at 97 k-points) and 3 s (bands at 10 k-points) on 4 vCPUs (AMD EPYC).", "PBE0 single point with band energies (6 atoms, 72 k-points, bands at 3 k-points): 8 s on 16 vCPUs (AMD EPYC).", "Together these used 9.5 vCPU-minutes."]}}